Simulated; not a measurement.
{"formula": "KCaPrBr6", "space_group": "P-31c", "property": "effective masses", "method": {"name": "r²SCAN+rVV10 without spin–orbit coupling or phonons, as the bare bands' conductivity masses, averaged over each edge's carriers at 300 K", "program": "Our DFT code and BoltzTraP2 26.3.1"}, "notes": ["A carrier's mass is the harmonic mean over directions.", "The distance to the next band is the least at one k-point, among the states within 0.1 eV of the edge.", "Real 4f levels, which are left out, can lie within the gap, and then take the place of a band edge.", "The remaining notes are on the crystal's structure and ground state.", "Pr is calculated as trivalent, with its 4f electrons held in the core, so their moment and levels are left out. Its PAW file is pslibrary's, regenerated with an added f projector that was set by agreement with VASP.", "The gap in r²SCAN+rVV10 is usually too narrow, but the 4f levels that are left out, above all Pr's and Tb's, can really lie inside a wide gap, and make the real one narrower still."], "caution": "Some of these results are doubtful; see the notes after them.", "structure": {"cell": {"a": 7.494, "c": 13.572}, "sites": [["K", "2b", 0, 0, 0], ["Ca", "2c", "1/3", "2/3", 0.25], ["Pr", "2d", "2/3", "1/3", 0.25], ["Br", "12i", 0.0035, 0.3674, 0.1285]], "relaxed_in": "r²SCAN+rVV10", "starting_structure": "a calculated one from the Alexandria database"}, "values": {"electron_mass_mₑ": 4.5, "electron_masses_by_direction_mₑ": {"in the ab plane": 3.5, "along c": 11}, "electron_density_of_states_mass_mₑ": 8.2, "effective_density_of_conduction_states_at_300_K_per_cm3": 5.9e+20, "conduction_bottom_at": "M", "distance_to_the_next_conduction_band_eV": 0.0, "hole_mass_mₑ": 2.8, "hole_masses_by_direction_mₑ": {"in the ab plane": 12, "along c": 1.1}, "hole_density_of_states_mass_mₑ": 5.8, "effective_density_of_valence_states_at_300_K_per_cm3": 3.5e+20, "valence_top_at": "Γ", "distance_to_the_next_valence_band_eV": 0.0}, "ground_state": {"method": "r²SCAN+rVV10", "program": "our DFT code", "energy_above_hull_meV_per_atom": 48, "magnetic_order_without_4f_moments": "none"}, "notes_on_the_results": {"on_the_method": {"known_error": "We have no test on bands as narrow as its electrons', whose masses depend strongly on the functional, and whose real carriers often hop as small polarons."}}, "run_times": {"this_property": ["Our DFT code, r²SCAN+rVV10 single point with band energies, 5 runs (18 atoms, 18 k-points): from 13 s (bands at 17 k-points) to 32 s (bands at 320 k-points) on 16 vCPUs, summing to 2.0 min.", "Our DFT code, r²SCAN+rVV10 single point with band energies (18 atoms, 18 k-points, bands at 6 k-points): 35 s on 4 vCPUs (Intel Xeon).", "BoltzTraP2, band interpolation and Boltzmann transport (18 atoms, 16 bands, 356 irreducible k-points): 11 s on 4 vCPUs (Intel Xeon).", "Together these used 35 vCPU-minutes."]}}